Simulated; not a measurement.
{"material": "amorphous Hf₅₉Y₂₇Al₉La₅ oxynitride with 12% N", "family": "amorphous high-κ oxides", "design": {"base": "Hf", "second": "Al", "second_percent": 9, "third": "Y", "third_percent": 27, "fourth": "La", "fourth_percent": 5, "nitrogen": 12}, "nominal_atomic_percent": {"Al": 3.34, "Hf": 21.91, "La": 1.86, "N": 7.54, "O": 55.33, "Y": 10.02}, "method": "One cell of this glass, which learned potentials quenched from the melt and DFT then relaxed. One cell's values scatter about the glass's. Springs kept the hot anions from pairing. So fast a quench leaves more disorder than a real glass has, and the composition may really crystallise or unmix. VASP then calculated the cells in r²SCAN+rVV10 at one k-point, without spin. A cell counts as relaxed if no force is over 0.15 eV/Å. A learned potential proposes how the ions follow a strain or a field, and directions in which it slides are pinned. That can leave one cell's modulus a fifth too high. The moduli are Voigt's averages, an upper bound. Neighbours are counted within 1.32 times the cation's usual distance to its three nearest anions, and their means are over the cations. The mean bond length averages each kind of bond's median. The formation energy is from the elements' crystals and molecules, whose runs had their own cutoff and k-meshes, with no correction. The electrons' responses are plain r²SCAN's. The spectrum is of independent electrons on a finer mesh, with the empty bands raised by HSE06's shift. Tauc's line is fitted where α is 30,000 to 200,000 per cm, and no gap is given where it ends well below the cells' lowest transitions. The index is at 633 nm, from ε∞ in a finite field, with that spectrum's dispersion.", "check_against_measurements": {"summary": "Against measurements on dense films and bulk glasses of oxides and oxynitrides, this method's mean error, and its root-mean-square error in a change, were: density 1% low and 5% (45 cases); Young's modulus 18% low and 21% (29 cases); index 1% high and 3% (34 cases); dielectric constant κ 3% low and 37% (76 cases); Tauc gap 13% low and 23% (31 cases, and 1 with no value). Over amorphous materials of all sorts, they were 1% high and 2% for 50 bond lengths, and 1% high and 13% for 53 coordination numbers. No formation energy or thermal conductivity was compared.", "properties": {"density": {"bar": "met", "least_change_taken_as_resolved": "12%"}, "Young's modulus": {"bar": "missed, with an error in a change of 21% (23% among films), against a bar of 11% and 64% for predicting no change", "least_change_taken_as_resolved": "26%"}, "refractive index": {"bar": "missed, with an error in a change of 4.1% among films, against a bar of 3.5% and 19% for predicting no change", "least_change_taken_as_resolved": "7%"}, "dielectric constant κ": {"bar": "missed, with an error in a change of 37% (45% among films), against a bar of 15% and 90% for predicting no change", "least_change_taken_as_resolved": "57%"}, "Tauc gap": {"bar": "missed, with an error in a change of 23%, against a bar of 9% and 39% for predicting no change", "least_change_taken_as_resolved": "26%"}, "mean bond length": {"bar": "missed, with an error in a change of 2.7% among films, against a bar of 2% and 22% for predicting no change", "least_change_taken_as_resolved": "4%"}, "mean coordination number": {"bar": "missed, with an error in a change of 13% (15% among films), against a bar of 10% and 69% for predicting no change", "least_change_taken_as_resolved": "17%"}}}, "atoms_in_the_cell": {"Al": 4, "Hf": 22, "La": 2, "N": 8, "O": 56, "Y": 10}, "density_g_per_cm3": 7.652, "youngs_modulus_gpa": 130.485, "mean_coordination": 6.105, "mean_bond_length_angstrom": 2.186, "formation_energy_ev_per_atom": -3.44, "static_dielectric_constant": 19.02, "refractive_index": 2.104, "tauc_gap_ev": 4.105, "bulk_modulus_gpa": 122.091, "shear_modulus_gpa": 49.356, "electronic_dielectric_constant": 4.269, "hse06_gap_between_levels_at_gamma_ev": 4.102, "failures": [], "structure_from_the_learned_potential": {"cubic_cell_side_angstrom": 11.059, "positions_angstrom": {"Al": [[8.659, 7.501, 1.993], [2.445, 7.692, 3.365], [6.116, 3.703, 4.156], [6.325, 2.472, 9.196]], "Hf": [[8.565, 2.564, 2.428], [10.721, 10.225, 1.069], [0.035, 4.896, 5.734], [8.971, 8.755, 7.029], [6.134, 9.824, 6.55], [5.785, 0.473, 3.876], [3.674, 7.911, 9.191], [8.836, 10.538, 3.649], [10.996, 5.158, 2.566], [1.381, 6.787, 0.147], [3.813, 5.692, 5.748], [4.191, 2.049, 6.284], [3.578, 9.992, 0.724], [6.423, 6.944, 7.997], [10.634, 8.117, 4.462], [9.662, 0.828, 9.495], [8.836, 4.246, 7.921], [2.599, 0.011, 3.406], [0.42, 2.259, 4.082], [0.719, 2.742, 8.081], [9.966, 4.532, 10.757], [9.543, 8.064, 10.111]], "La": [[1.435, 2.248, 0.468], [1.142, 10.326, 6.767]], "N": [[5.863, 3.657, 10.512], [2.429, 6.249, 9.55], [1.039, 4.288, 4.007], [9.859, 9.739, 5.417], [10.914, 4.606, 7.872], [7.209, 7.968, 6.259], [10.348, 2.747, 9.795], [9.781, 8.863, 2.695]], "O": [[9.545, 0.539, 1.986], [2.111, 2.007, 2.867], [7.982, 7.874, 0.392], [10.034, 6.124, 4.077], [7.3, 7.002, 3.001], [3.301, 3.789, 0.782], [5.041, 0.342, 7.164], [9.0, 10.179, 10.552], [1.534, 10.662, 1.658], [7.986, 10.524, 7.664], [3.532, 3.761, 5.433], [1.065, 0.369, 4.634], [3.86, 0.814, 4.739], [8.425, 5.288, 9.669], [6.02, 2.24, 5.169], [3.401, 0.988, 0.115], [6.847, 1.548, 2.461], [1.404, 6.677, 2.325], [7.979, 8.022, 8.851], [9.128, 4.128, 5.916], [0.222, 0.322, 10.485], [0.141, 8.475, 0.232], [7.907, 2.417, 8.264], [9.439, 1.549, 4.291], [4.416, 0.255, 2.318], [2.267, 2.898, 9.344], [9.472, 5.999, 1.375], [2.413, 1.272, 7.281], [7.766, 3.996, 3.576], [7.069, 10.025, 2.917], [1.803, 5.904, 6.214], [5.509, 8.843, 8.303], [10.739, 6.43, 9.97], [10.516, 0.946, 7.708], [2.913, 8.107, 0.202], [0.447, 2.823, 6.021], [6.093, 0.862, 9.98], [10.524, 8.808, 8.413], [0.741, 4.786, 0.657], [7.361, 11.038, 5.183], [4.871, 2.797, 8.137], [5.421, 9.228, 0.808], [1.486, 8.552, 4.581], [7.333, 5.35, 7.261], [5.204, 9.63, 4.774], [2.316, 8.545, 7.818], [3.728, 9.907, 9.762], [10.568, 3.1, 2.311], [4.471, 6.457, 7.457], [5.751, 5.202, 5.02], [5.058, 3.513, 2.804], [10.168, 7.074, 6.319], [5.462, 6.557, 9.882], [8.438, 3.637, 0.753], [3.319, 9.066, 2.728], [3.636, 6.508, 3.883]], "Y": [[5.624, 8.443, 2.95], [3.866, 4.476, 9.72], [0.848, 6.832, 8.01], [5.117, 2.193, 1.009], [7.839, 5.934, 5.046], [6.704, 9.693, 10.183], [3.808, 0.854, 9.039], [3.079, 4.216, 2.92], [6.921, 5.407, 0.178], [8.573, 1.302, 6.337]]}}, "structure_relaxed_by_dft": {"cubic_cell_side_angstrom": 11.045, "positions_angstrom": {"Al": [[8.674, 7.494, 2.033], [2.452, 7.693, 3.435], [6.136, 3.701, 4.155], [6.326, 2.556, 9.213]], "Hf": [[8.569, 2.551, 2.408], [10.622, 10.264, 0.928], [0.071, 4.914, 5.749], [8.935, 8.882, 7.062], [5.969, 9.674, 6.356], [5.786, 0.448, 3.77], [3.668, 7.925, 9.233], [8.826, 10.503, 3.66], [11.018, 5.165, 2.573], [1.327, 6.827, 0.171], [3.856, 5.598, 5.788], [4.216, 1.989, 6.276], [3.614, 9.966, 0.758], [6.36, 6.949, 7.961], [10.61, 8.102, 4.505], [9.448, 0.77, 9.283], [8.887, 4.285, 7.993], [2.567, 0.038, 3.348], [0.409, 2.264, 4.094], [0.668, 2.739, 8.07], [9.963, 4.532, 10.783], [9.415, 7.856, 10.083]], "La": [[1.441, 2.178, 0.43], [1.116, 10.357, 6.74]], "N": [[5.856, 3.825, 10.44], [2.466, 6.269, 9.621], [1.065, 4.298, 4.01], [9.877, 9.735, 5.426], [10.945, 4.66, 7.852], [7.254, 7.988, 6.206], [10.108, 2.823, 9.637], [9.751, 8.841, 2.743]], "O": [[9.499, 0.541, 1.996], [2.097, 2.03, 2.85], [7.907, 7.862, 0.466], [10.036, 6.078, 4.096], [7.326, 6.878, 2.992], [3.326, 3.673, 0.766], [5.25, 0.339, 7.115], [8.942, 10.151, 10.547], [1.47, 10.736, 1.593], [8.278, 10.749, 7.757], [3.584, 3.698, 5.376], [1.074, 0.383, 4.608], [3.897, 0.836, 4.67], [8.499, 5.563, 9.716], [6.114, 2.219, 5.166], [3.383, 0.877, 11.036], [6.844, 1.526, 2.401], [1.487, 6.664, 2.324], [7.761, 8.222, 8.87], [9.14, 4.021, 5.99], [0.085, 0.411, 10.395], [10.982, 8.413, 0.262], [7.841, 2.481, 8.24], [9.415, 1.556, 4.296], [4.396, 0.299, 2.244], [2.206, 2.908, 9.304], [9.544, 6.071, 1.347], [2.567, 1.156, 7.267], [7.801, 3.935, 3.624], [7.028, 9.946, 2.934], [1.861, 5.917, 6.22], [4.999, 8.478, 7.645], [10.813, 6.373, 9.953], [10.621, 0.963, 7.681], [2.633, 8.393, 0.014], [0.575, 2.852, 6.018], [6.143, 0.993, 10.087], [10.416, 8.664, 8.461], [0.759, 4.75, 0.673], [7.304, 10.942, 5.17], [4.855, 2.709, 8.15], [5.341, 8.976, 1.072], [1.481, 8.515, 4.656], [7.43, 5.432, 7.282], [5.023, 9.598, 4.673], [2.25, 8.666, 7.974], [4.461, 9.78, 9.876], [10.552, 3.118, 2.317], [4.548, 5.855, 7.622], [5.792, 5.189, 5.034], [5.094, 3.505, 2.794], [10.16, 7.071, 6.329], [5.529, 6.916, 9.897], [8.392, 3.73, 0.788], [3.206, 9.086, 2.701], [3.734, 6.594, 3.939]], "Y": [[5.594, 8.232, 3.071], [3.821, 4.445, 9.56], [0.853, 6.855, 8.014], [5.118, 2.231, 0.934], [7.896, 5.893, 5.084], [6.691, 9.563, 10.513], [4.008, 0.673, 8.982], [3.079, 4.147, 2.896], [6.908, 5.519, 0.23], [8.241, 1.524, 6.211]]}}, "run_times": ["melt and quench on the learned potential PET-MAD-S 1.6 (with VASP's single points, to correct its pressure), 6 runs (97 to 102 atoms): 9,643 to 15,105 s each on 4 vCPUs (AMD EPYC).", "r²SCAN+rVV10 relaxation in VASP, 6 runs (97 to 102 atoms): 515 to 1,699 s each on 16 vCPUs (AMD EPYC).", "r²SCAN response to a field in VASP, 4 runs (97 to 102 atoms): 1,265 to 4,126 s each on 16 vCPUs (AMD EPYC, Intel Xeon).", "r²SCAN+rVV10 force constants in VASP, 4 runs (97 to 102 atoms): 705 to 2,020 s each on 16 vCPUs (AMD EPYC).", "r²SCAN+rVV10 elastic constants in VASP, 6 runs (97 to 102 atoms): 1,229 to 3,294 s each on 16 vCPUs (AMD EPYC).", "HSE06 levels in VASP, 4 runs (97 to 102 atoms): 317 to 450 s each on 16 vCPUs (AMD EPYC).", "r²SCAN optical spectrum in VASP, 4 runs (97 to 102 atoms): 793 to 1,290 s each on 16 vCPUs (AMD EPYC, Intel Xeon)."]}